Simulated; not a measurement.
{"formula": "HfNiRhIr", "space_group": "Pmmm", "property": "orbital make-up of the electronic states", "method": {"name": "r²SCAN, with Löwdin's projections of the states", "program": "our DFT code", "known_error": "In our tests on 61 crystals, our DFT code and VASP agreed within 0.05 eV on a centre and 1 point on a share nine times in ten, but another choice of orbitals often changes a share by 10 to 60% of itself, and typically moves a centre by 0.1 eV, or by 0.3 for an early metal's d and 0.7 for a metal's p."}, "notes": ["Our DFT code projects the states on free atoms' orbitals, made orthogonal by Löwdin's method, and our own script averages over energy, so counts and shares are approximate.", "A shell's centre is the mean energy of the middle 80% of its filled states, over all its element's atoms, and its marks are the means around their 10% and 90% points. Its count includes its share of the bonds, so a formally empty shell has one too.", "Energies are from the Fermi level, and states are counted down to −12 eV, or −17 for Hf 5d. A shell may have gaps between its marks, so its centre is a mean and needn't be a level. Weight in a distant band can pull a mark far out, and the centre too.", "Densities of states are of both spins, and are converged to about 5%, except beside narrow peaks and in dips. Those at the Fermi level are averaged over about 0.1 eV, so beside a steep edge they take in its tail.", "The rest of the states lies in shells that aren't named, such as most elements' outer s, or in no orbital, as between the atoms. Most metals' empty p shells aren't projected on, so their neighbours' counts and shares take in part of that weight.", "These states are calculated without spin–orbit coupling, which would split Hf 5d and Ir 5d."], "caution": "The crystal's structure or ground state is in some doubt; see the notes after the results.", "values": {"filled_shells": {"Hf 5d": {"electrons_per_atom": 3.0, "centre_eV": -3.17, "lower_mark_eV": -5.4, "upper_mark_eV": -0.7}, "Ni 3d": {"electrons_per_atom": 8.8, "centre_eV": -1.83, "lower_mark_eV": -3.7, "upper_mark_eV": -0.7}, "Rh 4d": {"electrons_per_atom": 8.3, "centre_eV": -2.8, "lower_mark_eV": -4.9, "upper_mark_eV": -0.8}, "Ir 5d": {"electrons_per_atom": 8.0, "centre_eV": -2.94, "lower_mark_eV": -4.9, "upper_mark_eV": -0.8}}, "states_at_the_fermi_level_per_eV_per_atom": 0.76, "mean_states_per_eV_per_atom_in_ranges_from_the_fermi_level": {"−1.5 to 0 eV": 1.39, "−0.3 to 0 eV": 0.8, "0 to 0.3 eV": 0.71, "0 to 1.5 eV": 0.33}, "shares_at_the_fermi_level_percent": {"Ir 5d": 28, "Rh 4d": 28, "Ni 3d": 26, "Hf 5d": 8, "the rest": 10}, "states_at_the_fermi_level_per_eV_per_atom_of_its_element": {"Hf 5d": 0.23, "Ni 3d": 0.8, "Rh 4d": 0.85, "Ir 5d": 0.86}}, "structure": {"cell": {"a": 3.761, "b": 3.897, "c": 3.936}, "sites": [["Hf", "1a", 0, 0, 0], ["Ni", "1g", 0, 0.5, 0.5], ["Rh", "1f", 0.5, 0.5, 0], ["Ir", "1d", 0.5, 0, 0.5]], "relaxed_in": "r²SCAN", "starting_structure": "a calculated one from the Alexandria database"}, "ground_state": {"method": "r²SCAN", "program": "our DFT code", "energy_above_hull_meV_per_atom": 15, "magnetic_order": "ferromagnetic", "kind_of_order_is_decided_in_this_method": false}, "notes_on_the_results": {"notes": ["Within 1.5 eV of the Fermi level the density of states, per eV and atom and averaged over about 0.1 eV, is highest (2.08) at the lower end of that range. Within 1.5 eV of the Fermi level it is lowest (0.069) at +1.25 eV.", "The remaining notes are on the crystal's structure and ground state.", "The magnetic order is undecided, since the lowest states are too close to rank with confidence. DFT often gives a metal weak moments that the real one lacks, so this one's may not be real."]}, "run_times": {"this_property": ["Our DFT code, r²SCAN single point with density of states, 2 runs (4 atoms, 5,202-point k-mesh for the density of states, spin-polarised): 34 s (810 k-points) and 70 s (14×14×14 k-mesh) on 16 vCPUs (AMD EPYC)."]}}